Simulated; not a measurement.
{"material": "amorphous Ho₀.₇Ta₀.₃O₁.₈ on 4H-SiC", "family": "amorphous insulators on GaN and silicon carbide", "design": {"channel": "4H-SiC", "host": "Ho", "guest": "Ta", "share": 0.3, "nitrogen": 0}, "what": "one periodic stack of amorphous Ho₀.₇Ta₀.₃O₁.₈ and 4H-SiC(0001), with two interfaces", "formula": "Ho21Ta9C120H24O66Si120", "method": "Quenched from the melt with the learned potential PET-MAD, and partly relaxed in r²SCAN (our DFT code) with the channel's inner planes held. The barriers use this stack's line-up, HSE06 edges for the channel, and dielectric-dependent PBE0 edges for the vibrating glass. The channel is two mirrored halves, whose backs are capped with hydrogen and face each other across a gap.", "check_against_measurements": {"summary": "Barriers for holes were compared with 18 photoemission values from three groups, mostly of simple oxides on GaN. A change of insulator within one group's values was 0.63 eV off, against 1.03 eV for predicting no change, but among the metal oxides alone it was hardly better than predicting no change. Barriers for electrons failed the same check (1.6 eV off, no better than no change), and oxynitrides, the interface's own dipole and the other properties are unchecked.", "properties": {"barrier for holes": {"bar": "missed, with an error in a change of 0.63 eV, where 0.5 was allowed and predicting no change gives 1.03", "least_change_taken_as_resolved": "0.65 eV"}}, "failed": {"barrier for electrons": "an error in a change of 1.63 eV, against a bar of 0.50 and 1.60 for predicting no change"}}, "known_limit": "Against 12 measured cases on GaN and SiC, ten of this method's conduction edges were within about 0.8 eV, as often high as low. MgO's was about 3 eV too low, and that of an oxide of Al and Ti 1.5 eV too high. So a change in the barrier for electrons between insulators was no better than predicting none. Where our DFT code holds a lanthanide's 4f shell in the core, it uses pslibrary's PAW files with an added f projector. That projector was set by agreement with VASP, so a repeat in VASP isn't wholly independent.", "caveats": ["The learned potential treated Ho as Y. DFT has Ho with its 4f shell in the core, so the edges leave out any 4f levels.", "By our own rule, a cell is partly crystallised if its cations' strongest Bragg peak is over half a perfect crystal's. Glassy ones have 0.15 to 0.4 of it, and some lie between.", "The hybrid's gaps of these glasses can miss those of real films by about 2 eV either way. Silica's is 9.9 eV against a measured 8.9 (Afanas'ev and Stesmans, 2000), and MgO's barriers on GaN are 2.3 eV for holes and 0.1 for electrons, against a measured 1.2 and 2.8 (Supardan and colleagues, 2019)."], "quench_ps": 13.8, "partly_crystallised": false, "strongest_bragg_peak_of_the_cations": 0.215, "barriers_ev": {"electrons": 0.069, "holes": 2.836}, "r2scan_gap_at_one_k_point_ev": 2.261, "largest_force_left_ev_angstrom": 0.066, "structure_from_learned_potential": {"lattice_angstrom": [[9.228, 5.328, 0.0], [-9.228, 5.328, 0.0], [0.0, 0.0, 44.404]], "sites_fractional": [["Si", 0.9971, 0.4981, 0.6179], ["Si", 0.1717, 0.8321, 0.6181], ["Si", 0.005, 0.0032, 0.6164], ["Si", 0.1728, 0.3368, 0.6177], ["Si", 0.339, 0.6672, 0.6172], ["Si", 0.3393, 0.1648, 0.6168], ["Si", 0.4984, 0.4988, 0.6167], ["Si", 0.6734, 0.8421, 0.618], ["Si", 0.503, 0.0004, 0.6166], ["Si", 0.668, 0.336, 0.6174], ["Si", 0.8353, 0.6694, 0.6193], ["Si", 0.838, 0.1705, 0.6164], ["C", 0.1679, 0.6653, 0.6038], ["C", 0.335, 0.9978, 0.6028], ["C", 0.1721, 0.168, 0.6033], ["C", 0.3357, 0.5012, 0.6021], ["C", 0.5047, 0.8355, 0.6031], ["C", 0.5013, 0.3335, 0.6027], ["C", 0.6689, 0.6697, 0.6045], ["C", 0.839, 0.0043, 0.6026], ["C", 0.6697, 0.1684, 0.6032], ["C", 0.8343, 0.5037, 0.6035], ["C", 0.0038, 0.834, 0.6043], ["C", 0.0038, 0.3356, 0.6032], ["Si", 0.1666, 0.6663, 0.561], ["Si", 0.3332, 0.9993, 0.5604], ["Si", 0.1677, 0.1671, 0.5607], ["Si", 0.3335, 0.5001, 0.5603], ["Si", 0.5009, 0.8335, 0.5606], ["Si", 0.5, 0.3333, 0.5605], ["Si", 0.667, 0.6672, 0.5612], ["Si", 0.8341, 0.0007, 0.5603], ["Si", 0.6672, 0.167, 0.5606], ["Si", 0.8334, 0.5011, 0.5609], ["Si", 0.0006, 0.833, 0.561], ["Si", 0.0008, 0.334, 0.5607], ["C", 0.1667, 0.5, 0.5464], ["C", 0.3333, 0.8333, 0.5464], ["C", 0.1667, 1.0, 0.5464], ["C", 0.3333, 0.3333, 0.5464], ["C", 0.5, 0.6667, 0.5464], ["C", 0.5, 0.1667, 0.5464], ["C", 0.6667, 0.5, 0.5464], ["C", 0.8333, 0.8333, 0.5464], ["C", 0.6667, 1.0, 0.5464], ["C", 0.8333, 0.3333, 0.5464], ["C", 0.0, 0.6667, 0.5464], ["C", 0.0, 0.1667, 0.5464], ["Si", 0.1667, 0.5, 0.5038], ["Si", 0.3333, 0.8333, 0.5038], ["Si", 0.1667, 1.0, 0.5038], ["Si", 0.3333, 0.3333, 0.5038], ["Si", 0.5, 0.6667, 0.5038], ["Si", 0.5, 0.1667, 0.5038], ["Si", 0.6667, 0.5, 0.5038], ["Si", 0.8333, 0.8333, 0.5038], ["Si", 0.6667, 1.0, 0.5038], ["Si", 0.8333, 0.3333, 0.5038], ["Si", 0.0, 0.6667, 0.5038], ["Si", 0.0, 0.1667, 0.5038], ["C", 0.1667, 0.6667, 0.4896], ["C", 0.3333, 0.0, 0.4896], ["C", 0.1667, 0.1667, 0.4896], ["C", 0.3333, 0.5, 0.4896], ["C", 0.5, 0.8333, 0.4896], ["C", 0.5, 0.3333, 0.4896], ["C", 0.6667, 0.6667, 0.4896], ["C", 0.8333, 0.0, 0.4896], ["C", 0.6667, 0.1667, 0.4896], ["C", 0.8333, 0.5, 0.4896], ["C", 0.0, 0.8333, 0.4896], ["C", 0.0, 0.3333, 0.4896], ["Si", 0.1667, 0.6667, 0.447], ["Si", 0.3333, 0.0, 0.447], ["Si", 0.1667, 0.1667, 0.447], ["Si", 0.3333, 0.5, 0.447], ["Si", 0.5, 0.8333, 0.447], ["Si", 0.5, 0.3333, 0.447], ["Si", 0.6667, 0.6667, 0.447], ["Si", 0.8333, 0.0, 0.447], ["Si", 0.6667, 0.1667, 0.447], ["Si", 0.8333, 0.5, 0.447], ["Si", 0.0, 0.8333, 0.447], ["Si", 0.0, 0.3333, 0.447], ["C", 1.0, 0.5, 0.433], ["C", 0.1667, 0.8333, 0.433], ["C", 0.0, 0.0, 0.433], ["C", 0.1667, 0.3333, 0.433], ["C", 0.3333, 0.6667, 0.433], ["C", 0.3333, 0.1667, 0.433], ["C", 0.5, 0.5, 0.433], ["C", 0.6667, 0.8333, 0.433], ["C", 0.5, 1.0, 0.433], ["C", 0.6667, 0.3333, 0.433], ["C", 0.8333, 0.6667, 0.433], ["C", 0.8333, 0.1667, 0.433], ["Si", 1.0, 0.5, 0.3903], ["Si", 0.1667, 0.8333, 0.3903], ["Si", 0.0, 0.0, 0.3903], ["Si", 0.1667, 0.3333, 0.3903], ["Si", 0.3333, 0.6667, 0.3903], ["Si", 0.3333, 0.1667, 0.3903], ["Si", 0.5, 0.5, 0.3903], ["Si", 0.6667, 0.8333, 0.3903], ["Si", 0.5, 1.0, 0.3903], ["Si", 0.6667, 0.3333, 0.3903], ["Si", 0.8333, 0.6667, 0.3903], ["Si", 0.8333, 0.1667, 0.3903], ["C", 0.1667, 0.6667, 0.3761], ["C", 0.3333, 0.0, 0.3761], ["C", 0.1667, 0.1667, 0.3761], ["C", 0.3333, 0.5, 0.3761], ["C", 0.5, 0.8333, 0.3761], ["C", 0.5, 0.3333, 0.3761], ["C", 0.6667, 0.6667, 0.3761], ["C", 0.8333, 0.0, 0.3761], ["C", 0.6667, 0.1667, 0.3761], ["C", 0.8333, 0.5, 0.3761], ["C", 0.0, 0.8333, 0.3761], ["C", 0.0, 0.3333, 0.3761], ["H", 0.1667, 0.6667, 0.352], ["H", 0.3333, 0.0, 0.352], ["H", 0.1667, 0.1667, 0.352], ["H", 0.3333, 0.5, 0.352], ["H", 0.5, 0.8333, 0.352], ["H", 0.5, 0.3333, 0.352], ["H", 0.6667, 0.6667, 0.352], ["H", 0.8333, 0.0, 0.352], ["H", 0.6667, 0.1667, 0.352], ["H", 0.8333, 0.5, 0.352], ["H", 0.0, 0.8333, 0.352], ["H", 0.0, 0.3333, 0.352], ["Si", 0.9955, 0.4966, 0.0005], ["Si", 0.1638, 0.8327, 0.9984], ["Si", 0.0001, 0.0001, 0.0014], ["Si", 0.1659, 0.3366, 0.9989], ["Si", 0.3347, 0.6696, 0.9989], ["Si", 0.3317, 0.1685, 0.9982], ["Si", 0.4937, 0.4988, 0.0002], ["Si", 0.6673, 0.8276, 0.0001], ["Si", 0.5002, 0.9989, 0.9984], ["Si", 0.6618, 0.3327, 0.0007], ["Si", 0.829, 0.6625, 0.0013], ["Si", 0.8324, 0.1596, 0.9998], ["C", 0.1645, 0.6662, 0.0129], ["C", 0.3323, 0.9996, 0.0124], ["C", 0.1668, 0.1695, 0.0135], ["C", 0.3298, 0.5015, 0.014], ["C", 0.5012, 0.8341, 0.0134], ["C", 0.4962, 0.3322, 0.0141], ["C", 0.6635, 0.6619, 0.015], ["C", 0.8322, 0.9966, 0.0148], ["C", 0.6662, 0.1656, 0.013], ["C", 0.8307, 0.4972, 0.0147], ["C", 0.9982, 0.8311, 0.014], ["C", 0.9971, 0.3303, 0.0137], ["Si", 0.1665, 0.6669, 0.0562], ["Si", 0.3332, 0.9999, 0.0558], ["Si", 0.1673, 0.1678, 0.0564], ["Si", 0.3325, 0.5003, 0.0565], ["Si", 0.5, 0.8335, 0.0562], ["Si", 0.499, 0.3329, 0.0566], ["Si", 0.6659, 0.6658, 0.057], ["Si", 0.8331, 0.9995, 0.057], ["Si", 0.6664, 0.1661, 0.0563], ["Si", 0.8328, 0.4994, 0.0571], ["Si", 0.0, 0.8329, 0.0567], ["Si", 0.9997, 0.3327, 0.0565], ["C", 0.1667, 0.5, 0.0708], ["C", 0.3333, 0.8333, 0.0708], ["C", 0.1667, 1.0, 0.0708], ["C", 0.3333, 0.3333, 0.0708], ["C", 0.5, 0.6667, 0.0708], ["C", 0.5, 0.1667, 0.0708], ["C", 0.6667, 0.5, 0.0708], ["C", 0.8333, 0.8333, 0.0708], ["C", 0.6667, 1.0, 0.0708], ["C", 0.8333, 0.3333, 0.0708], ["C", 0.0, 0.6667, 0.0708], ["C", 0.0, 0.1667, 0.0708], ["Si", 0.1667, 0.5, 0.1134], ["Si", 0.3333, 0.8333, 0.1134], ["Si", 0.1667, 1.0, 0.1134], ["Si", 0.3333, 0.3333, 0.1134], ["Si", 0.5, 0.6667, 0.1134], ["Si", 0.5, 0.1667, 0.1134], ["Si", 0.6667, 0.5, 0.1134], ["Si", 0.8333, 0.8333, 0.1134], ["Si", 0.6667, 1.0, 0.1134], ["Si", 0.8333, 0.3333, 0.1134], ["Si", 0.0, 0.6667, 0.1134], ["Si", 0.0, 0.1667, 0.1134], ["C", 0.1667, 0.6667, 0.1276], ["C", 0.3333, 0.0, 0.1276], ["C", 0.1667, 0.1667, 0.1276], ["C", 0.3333, 0.5, 0.1276], ["C", 0.5, 0.8333, 0.1276], ["C", 0.5, 0.3333, 0.1276], ["C", 0.6667, 0.6667, 0.1276], ["C", 0.8333, 0.0, 0.1276], ["C", 0.6667, 0.1667, 0.1276], ["C", 0.8333, 0.5, 0.1276], ["C", 0.0, 0.8333, 0.1276], ["C", 0.0, 0.3333, 0.1276], ["Si", 0.1667, 0.6667, 0.1701], ["Si", 0.3333, 0.0, 0.1701], ["Si", 0.1667, 0.1667, 0.1701], ["Si", 0.3333, 0.5, 0.1701], ["Si", 0.5, 0.8333, 0.1701], ["Si", 0.5, 0.3333, 0.1701], ["Si", 0.6667, 0.6667, 0.1701], ["Si", 0.8333, 0.0, 0.1701], ["Si", 0.6667, 0.1667, 0.1701], ["Si", 0.8333, 0.5, 0.1701], ["Si", 0.0, 0.8333, 0.1701], ["Si", 0.0, 0.3333, 0.1701], ["C", 1.0, 0.5, 0.1842], ["C", 0.1667, 0.8333, 0.1842], ["C", 0.0, 0.0, 0.1842], ["C", 0.1667, 0.3333, 0.1842], ["C", 0.3333, 0.6667, 0.1842], ["C", 0.3333, 0.1667, 0.1842], ["C", 0.5, 0.5, 0.1842], ["C", 0.6667, 0.8333, 0.1842], ["C", 0.5, 1.0, 0.1842], ["C", 0.6667, 0.3333, 0.1842], ["C", 0.8333, 0.6667, 0.1842], ["C", 0.8333, 0.1667, 0.1842], ["Si", 1.0, 0.5, 0.2268], ["Si", 0.1667, 0.8333, 0.2268], ["Si", 0.0, 0.0, 0.2268], ["Si", 0.1667, 0.3333, 0.2268], ["Si", 0.3333, 0.6667, 0.2268], ["Si", 0.3333, 0.1667, 0.2268], ["Si", 0.5, 0.5, 0.2268], ["Si", 0.6667, 0.8333, 0.2268], ["Si", 0.5, 1.0, 0.2268], ["Si", 0.6667, 0.3333, 0.2268], ["Si", 0.8333, 0.6667, 0.2268], ["Si", 0.8333, 0.1667, 0.2268], ["C", 0.1667, 0.6667, 0.241], ["C", 0.3333, 0.0, 0.241], ["C", 0.1667, 0.1667, 0.241], ["C", 0.3333, 0.5, 0.241], ["C", 0.5, 0.8333, 0.241], ["C", 0.5, 0.3333, 0.241], ["C", 0.6667, 0.6667, 0.241], ["C", 0.8333, 0.0, 0.241], ["C", 0.6667, 0.1667, 0.241], ["C", 0.8333, 0.5, 0.241], ["C", 0.0, 0.8333, 0.241], ["C", 0.0, 0.3333, 0.241], ["H", 0.1667, 0.6667, 0.2651], ["H", 0.3333, 0.0, 0.2651], ["H", 0.1667, 0.1667, 0.2651], ["H", 0.3333, 0.5, 0.2651], ["H", 0.5, 0.8333, 0.2651], ["H", 0.5, 0.3333, 0.2651], ["H", 0.6667, 0.6667, 0.2651], ["H", 0.8333, 0.0, 0.2651], ["H", 0.6667, 0.1667, 0.2651], ["H", 0.8333, 0.5, 0.2651], ["H", 0.0, 0.8333, 0.2651], ["H", 0.0, 0.3333, 0.2651], ["Ta", 0.889, 0.5874, 0.8794], ["O", 0.0876, 0.4949, 0.77], ["O", 0.6322, 0.6725, 0.8317], ["O", 0.5355, 0.1656, 0.7063], ["O", 0.3439, 0.6664, 0.6534], ["Ta", 0.9461, 0.1093, 0.8093], ["Ta", 0.4554, 0.5732, 0.8101], ["O", 0.8577, 0.9634, 0.9107], ["O", 0.8596, 0.8995, 0.7068], ["O", 0.1577, 0.8386, 0.9607], ["Ho", 0.2734, 0.1714, 0.7907], ["Ta", 0.957, 0.5385, 0.7469], ["O", 0.334, 0.6755, 0.962], ["O", 0.0736, 0.1818, 0.7744], ["O", 0.364, 0.9301, 0.8865], ["O", 0.838, 0.6851, 0.6569], ["O", 0.3407, 0.6121, 0.8374], ["Ho", 0.7496, 0.9671, 0.7498], ["O", 0.6931, 0.8642, 0.6547], ["O", 0.7875, 0.1101, 0.7111], ["O", 0.2045, 0.7493, 0.8439], ["O", 0.8308, 0.1446, 0.9623], ["Ho", 0.6419, 0.5062, 0.9359], ["O", 0.0219, 0.3019, 0.8268], ["Ho", 0.9629, 0.8288, 0.9329], ["O", 0.6696, 0.3366, 0.6534], ["Ta", 0.4149, 0.739, 0.7372], ["O", 0.0879, 0.0526, 0.8245], ["O", 0.1852, 0.3368, 0.6538], ["O", 0.0385, 0.6958, 0.7205], ["Ho", 0.6436, 0.9396, 0.9307], ["O", 0.3299, 0.1705, 0.9612], ["Ho", 0.14, 0.3556, 0.742], ["O", 0.5047, 0.0014, 0.9607], ["Ho", 0.1695, 0.6153, 0.6826], ["O", 0.0052, 0.0018, 0.9646], ["O", 0.6127, 0.5588, 0.7767], ["O", 0.4948, 0.0015, 0.6533], ["O", 0.5854, 0.7634, 0.7234], ["O", 0.4901, 0.4917, 0.6535], ["Ho", 0.8701, 0.2387, 0.8679], ["O", 0.848, 0.9068, 0.7863], ["O", 0.7056, 0.1323, 0.9023], ["O", 0.3441, 0.3268, 0.7462], ["O", 0.9856, 0.4856, 0.9631], ["Ho", 0.7511, 0.8307, 0.8708], ["O", 0.0766, 0.1994, 0.7035], ["Ho", 0.0577, 0.1587, 0.9293], ["O", 0.5159, 0.9161, 0.7608], ["O", 0.1789, 0.8301, 0.6562], ["O", 0.4846, 0.4969, 0.9638], ["O", 0.53, 0.786, 0.8884], ["Ho", 0.1619, 0.5347, 0.9345], ["Ho", 0.1804, 0.9448, 0.8542], ["Ho", 0.3284, 0.0081, 0.9327], ["O", 0.6752, 0.8184, 0.964], ["O", 0.2315, 0.0344, 0.7034], ["O", 0.8377, 0.0358, 0.8471], ["O", 0.0162, 0.3302, 0.9069], ["Ta", 0.9043, 0.0731, 0.6839], ["Ho", 0.3245, 0.3041, 0.6846], ["O", 0.2899, 0.5587, 0.7168], ["O", 0.8238, 0.6535, 0.964], ["O", 0.9482, 0.6162, 0.7862], ["O", 0.0033, 0.0075, 0.654], ["Ho", 0.7714, 0.2999, 0.6895], ["O", 0.1603, 0.3458, 0.9614], ["Ho", 0.0936, 0.5395, 0.8183], ["Ho", 0.8025, 0.3, 0.9355], ["O", 0.9217, 0.7462, 0.8503], ["Ho", 0.5436, 0.0709, 0.7954], ["O", 0.344, 0.0465, 0.8181], ["O", 0.5551, 0.4663, 0.7089], ["O", 0.9836, 0.4877, 0.6546], ["O", 0.3694, 0.3793, 0.8137], ["Ho", 0.644, 0.6723, 0.6813], ["Ho", 0.8226, 0.7105, 0.8029], ["O", 0.388, 0.6267, 0.775], ["O", 0.044, 0.6603, 0.9049], ["Ta", 0.4016, 0.8113, 0.8603], ["O", 0.908, 0.4632, 0.8507], ["O", 0.3489, 0.8369, 0.7089], ["O", 0.9877, 0.4227, 0.7163], ["O", 0.7547, 0.4287, 0.7388], ["O", 0.5324, 0.9292, 0.8331], ["O", 0.3501, 0.1552, 0.654], ["O", 0.7806, 0.6748, 0.901], ["Ta", 0.3872, 0.0186, 0.6864], ["Ta", 0.5516, 0.4039, 0.7488], ["O", 0.5075, 0.2351, 0.7722], ["O", 0.7475, 0.4217, 0.901], ["O", 0.66, 0.3413, 0.9634], ["O", 0.8466, 0.1737, 0.6541], ["O", 0.15, 0.0118, 0.9048], ["Ho", 0.0258, 0.8505, 0.6878], ["O", 0.7815, 0.1187, 0.7885]]}, "structure_after_r2scan": {"lattice_angstrom": [[9.228, 5.328, 0.0], [-9.228, 5.328, 0.0], [0.0, 0.0, 44.404]], "sites_fractional": [["Si", 0.9986, 0.4986, 0.6185], ["Si", 0.1716, 0.8324, 0.6182], ["Si", 0.0031, 0.0028, 0.6164], ["Si", 0.1666, 0.3297, 0.6179], ["Si", 0.3357, 0.6648, 0.6172], ["Si", 0.3397, 0.1647, 0.6166], ["Si", 0.4973, 0.497, 0.6165], ["Si", 0.6674, 0.8363, 0.6175], ["Si", 0.502, 0.9988, 0.6161], ["Si", 0.6688, 0.3356, 0.6177], ["Si", 0.8354, 0.6694, 0.6195], ["Si", 0.8366, 0.1687, 0.6171], ["C", 0.1668, 0.6651, 0.6039], ["C", 0.3346, 0.9976, 0.6027], ["C", 0.1713, 0.1662, 0.6032], ["C", 0.3318, 0.4968, 0.6029], ["C", 0.501, 0.8328, 0.6027], ["C", 0.5019, 0.3332, 0.6028], ["C", 0.6676, 0.6666, 0.6042], ["C", 0.8359, 0.0019, 0.6032], ["C", 0.6693, 0.1675, 0.6035], ["C", 0.8353, 0.5034, 0.604], ["C", 0.0033, 0.8342, 0.6048], ["C", 0.0021, 0.3343, 0.6036], ["Si", 0.1663, 0.6663, 0.561], ["Si", 0.333, 0.9991, 0.5603], ["Si", 0.1678, 0.1668, 0.5605], ["Si", 0.3325, 0.499, 0.5606], ["Si", 0.5001, 0.8331, 0.5605], ["Si", 0.5003, 0.3333, 0.5605], ["Si", 0.6669, 0.6663, 0.5611], ["Si", 0.8335, 0.0005, 0.5606], ["Si", 0.6674, 0.1669, 0.5607], ["Si", 0.8337, 0.5011, 0.5611], ["Si", 0.0005, 0.833, 0.5611], ["Si", 0.0006, 0.3338, 0.5608], ["C", 0.1667, 0.5, 0.5464], ["C", 0.3333, 0.8333, 0.5464], ["C", 0.1667, 1.0, 0.5464], ["C", 0.3333, 0.3333, 0.5464], ["C", 0.5, 0.6667, 0.5464], ["C", 0.5, 0.1667, 0.5464], ["C", 0.6667, 0.5, 0.5464], ["C", 0.8333, 0.8333, 0.5464], ["C", 0.6667, 1.0, 0.5464], ["C", 0.8333, 0.3333, 0.5464], ["C", 0.0, 0.6667, 0.5464], ["C", 0.0, 0.1667, 0.5464], ["Si", 0.1667, 0.5, 0.5038], ["Si", 0.3333, 0.8333, 0.5038], ["Si", 0.1667, 1.0, 0.5038], ["Si", 0.3333, 0.3333, 0.5038], ["Si", 0.5, 0.6667, 0.5038], ["Si", 0.5, 0.1667, 0.5038], ["Si", 0.6667, 0.5, 0.5038], ["Si", 0.8333, 0.8333, 0.5038], ["Si", 0.6667, 1.0, 0.5038], ["Si", 0.8333, 0.3333, 0.5038], ["Si", 0.0, 0.6667, 0.5038], ["Si", 0.0, 0.1667, 0.5038], ["C", 0.1667, 0.6667, 0.4896], ["C", 0.3333, 0.0, 0.4896], ["C", 0.1667, 0.1667, 0.4896], ["C", 0.3333, 0.5, 0.4896], ["C", 0.5, 0.8333, 0.4896], ["C", 0.5, 0.3333, 0.4896], ["C", 0.6667, 0.6667, 0.4896], ["C", 0.8333, 0.0, 0.4896], ["C", 0.6667, 0.1667, 0.4896], ["C", 0.8333, 0.5, 0.4896], ["C", 0.0, 0.8333, 0.4896], ["C", 0.0, 0.3333, 0.4896], ["Si", 0.1667, 0.6667, 0.447], ["Si", 0.3333, 0.0, 0.447], ["Si", 0.1667, 0.1667, 0.447], ["Si", 0.3333, 0.5, 0.447], ["Si", 0.5, 0.8333, 0.447], ["Si", 0.5, 0.3333, 0.447], ["Si", 0.6667, 0.6667, 0.447], ["Si", 0.8333, 0.0, 0.447], ["Si", 0.6667, 0.1667, 0.447], ["Si", 0.8333, 0.5, 0.447], ["Si", 0.0, 0.8333, 0.447], ["Si", 0.0, 0.3333, 0.447], ["C", 1.0, 0.5, 0.433], ["C", 0.1667, 0.8333, 0.433], ["C", 0.0, 0.0, 0.433], ["C", 0.1667, 0.3333, 0.433], ["C", 0.3333, 0.6667, 0.433], ["C", 0.3333, 0.1667, 0.433], ["C", 0.5, 0.5, 0.433], ["C", 0.6667, 0.8333, 0.433], ["C", 0.5, 1.0, 0.433], ["C", 0.6667, 0.3333, 0.433], ["C", 0.8333, 0.6667, 0.433], ["C", 0.8333, 0.1667, 0.433], ["Si", 1.0, 0.5, 0.3903], ["Si", 0.1667, 0.8333, 0.3903], ["Si", 0.0, 0.0, 0.3903], ["Si", 0.1667, 0.3333, 0.3903], ["Si", 0.3333, 0.6667, 0.3903], ["Si", 0.3333, 0.1667, 0.3903], ["Si", 0.5, 0.5, 0.3903], ["Si", 0.6667, 0.8333, 0.3903], ["Si", 0.5, 1.0, 0.3903], ["Si", 0.6667, 0.3333, 0.3903], ["Si", 0.8333, 0.6667, 0.3903], ["Si", 0.8333, 0.1667, 0.3903], ["C", 0.1667, 0.6667, 0.3761], ["C", 0.3333, 0.0, 0.3761], ["C", 0.1667, 0.1667, 0.3761], ["C", 0.3333, 0.5, 0.3761], ["C", 0.5, 0.8333, 0.3761], ["C", 0.5, 0.3333, 0.3761], ["C", 0.6667, 0.6667, 0.3761], ["C", 0.8333, 0.0, 0.3761], ["C", 0.6667, 0.1667, 0.3761], ["C", 0.8333, 0.5, 0.3761], ["C", 0.0, 0.8333, 0.3761], ["C", 0.0, 0.3333, 0.3761], ["H", 0.1667, 0.6667, 0.352], ["H", 0.3333, 0.0, 0.352], ["H", 0.1667, 0.1667, 0.352], ["H", 0.3333, 0.5, 0.352], ["H", 0.5, 0.8333, 0.352], ["H", 0.5, 0.3333, 0.352], ["H", 0.6667, 0.6667, 0.352], ["H", 0.8333, 0.0, 0.352], ["H", 0.6667, 0.1667, 0.352], ["H", 0.8333, 0.5, 0.352], ["H", 0.0, 0.8333, 0.352], ["H", 0.0, 0.3333, 0.352], ["Si", 0.9956, 0.498, 0.0007], ["Si", 0.163, 0.8337, 0.9987], ["Si", 0.9998, 0.0018, 0.0013], ["Si", 0.1655, 0.3373, 0.9988], ["Si", 0.3345, 0.6702, 0.9989], ["Si", 0.3321, 0.1694, 0.9984], ["Si", 0.4939, 0.4993, 0.0001], ["Si", 0.6669, 0.8289, 0.0], ["Si", 0.4995, 0.9996, 0.9985], ["Si", 0.6621, 0.3342, 0.0006], ["Si", 0.8294, 0.6644, 0.0013], ["Si", 0.8316, 0.1608, 0.9998], ["C", 0.1643, 0.6672, 0.013], ["C", 0.332, 0.0001, 0.0125], ["C", 0.1669, 0.1704, 0.0134], ["C", 0.3299, 0.5019, 0.0139], ["C", 0.5008, 0.8348, 0.0134], ["C", 0.4965, 0.333, 0.0141], ["C", 0.6635, 0.6632, 0.0148], ["C", 0.8319, 0.9978, 0.0147], ["C", 0.6657, 0.1667, 0.0129], ["C", 0.8309, 0.4988, 0.0146], ["C", 0.998, 0.8328, 0.014], ["C", 0.9969, 0.3313, 0.0136], ["Si", 0.1664, 0.667, 0.0562], ["Si", 0.3332, 0.9999, 0.0559], ["Si", 0.1673, 0.1681, 0.0563], ["Si", 0.3325, 0.5002, 0.0564], ["Si", 0.5, 0.8335, 0.0562], ["Si", 0.4991, 0.333, 0.0565], ["Si", 0.6659, 0.6659, 0.0569], ["Si", 0.8329, 0.9996, 0.0569], ["Si", 0.6663, 0.1663, 0.0562], ["Si", 0.8328, 0.4996, 0.057], ["Si", 0.9997, 0.8331, 0.0567], ["Si", 0.9995, 0.3326, 0.0564], ["C", 0.1667, 0.5, 0.0708], ["C", 0.3333, 0.8333, 0.0708], ["C", 0.1667, 1.0, 0.0708], ["C", 0.3333, 0.3333, 0.0708], ["C", 0.5, 0.6667, 0.0708], ["C", 0.5, 0.1667, 0.0708], ["C", 0.6667, 0.5, 0.0708], ["C", 0.8333, 0.8333, 0.0708], ["C", 0.6667, 1.0, 0.0708], ["C", 0.8333, 0.3333, 0.0708], ["C", 0.0, 0.6667, 0.0708], ["C", 0.0, 0.1667, 0.0708], ["Si", 0.1667, 0.5, 0.1134], ["Si", 0.3333, 0.8333, 0.1134], ["Si", 0.1667, 1.0, 0.1134], ["Si", 0.3333, 0.3333, 0.1134], ["Si", 0.5, 0.6667, 0.1134], ["Si", 0.5, 0.1667, 0.1134], ["Si", 0.6667, 0.5, 0.1134], ["Si", 0.8333, 0.8333, 0.1134], ["Si", 0.6667, 1.0, 0.1134], ["Si", 0.8333, 0.3333, 0.1134], ["Si", 0.0, 0.6667, 0.1134], ["Si", 0.0, 0.1667, 0.1134], ["C", 0.1667, 0.6667, 0.1276], ["C", 0.3333, 0.0, 0.1276], ["C", 0.1667, 0.1667, 0.1276], ["C", 0.3333, 0.5, 0.1276], ["C", 0.5, 0.8333, 0.1276], ["C", 0.5, 0.3333, 0.1276], ["C", 0.6667, 0.6667, 0.1276], ["C", 0.8333, 0.0, 0.1276], ["C", 0.6667, 0.1667, 0.1276], ["C", 0.8333, 0.5, 0.1276], ["C", 0.0, 0.8333, 0.1276], ["C", 0.0, 0.3333, 0.1276], ["Si", 0.1667, 0.6667, 0.1701], ["Si", 0.3333, 0.0, 0.1701], ["Si", 0.1667, 0.1667, 0.1701], ["Si", 0.3333, 0.5, 0.1701], ["Si", 0.5, 0.8333, 0.1701], ["Si", 0.5, 0.3333, 0.1701], ["Si", 0.6667, 0.6667, 0.1701], ["Si", 0.8333, 0.0, 0.1701], ["Si", 0.6667, 0.1667, 0.1701], ["Si", 0.8333, 0.5, 0.1701], ["Si", 0.0, 0.8333, 0.1701], ["Si", 0.0, 0.3333, 0.1701], ["C", 1.0, 0.5, 0.1842], ["C", 0.1667, 0.8333, 0.1842], ["C", 0.0, 0.0, 0.1842], ["C", 0.1667, 0.3333, 0.1842], ["C", 0.3333, 0.6667, 0.1842], ["C", 0.3333, 0.1667, 0.1842], ["C", 0.5, 0.5, 0.1842], ["C", 0.6667, 0.8333, 0.1842], ["C", 0.5, 1.0, 0.1842], ["C", 0.6667, 0.3333, 0.1842], ["C", 0.8333, 0.6667, 0.1842], ["C", 0.8333, 0.1667, 0.1842], ["Si", 1.0, 0.5, 0.2268], ["Si", 0.1667, 0.8333, 0.2268], ["Si", 0.0, 0.0, 0.2268], ["Si", 0.1667, 0.3333, 0.2268], ["Si", 0.3333, 0.6667, 0.2268], ["Si", 0.3333, 0.1667, 0.2268], ["Si", 0.5, 0.5, 0.2268], ["Si", 0.6667, 0.8333, 0.2268], ["Si", 0.5, 1.0, 0.2268], ["Si", 0.6667, 0.3333, 0.2268], ["Si", 0.8333, 0.6667, 0.2268], ["Si", 0.8333, 0.1667, 0.2268], ["C", 0.1667, 0.6667, 0.241], ["C", 0.3333, 0.0, 0.241], ["C", 0.1667, 0.1667, 0.241], ["C", 0.3333, 0.5, 0.241], ["C", 0.5, 0.8333, 0.241], ["C", 0.5, 0.3333, 0.241], ["C", 0.6667, 0.6667, 0.241], ["C", 0.8333, 0.0, 0.241], ["C", 0.6667, 0.1667, 0.241], ["C", 0.8333, 0.5, 0.241], ["C", 0.0, 0.8333, 0.241], ["C", 0.0, 0.3333, 0.241], ["H", 0.1667, 0.6667, 0.2651], ["H", 0.3333, 0.0, 0.2651], ["H", 0.1667, 0.1667, 0.2651], ["H", 0.3333, 0.5, 0.2651], ["H", 0.5, 0.8333, 0.2651], ["H", 0.5, 0.3333, 0.2651], ["H", 0.6667, 0.6667, 0.2651], ["H", 0.8333, 0.0, 0.2651], ["H", 0.6667, 0.1667, 0.2651], ["H", 0.8333, 0.5, 0.2651], ["H", 0.0, 0.8333, 0.2651], ["H", 0.0, 0.3333, 0.2651], ["Ta", 0.8916, 0.6006, 0.8797], ["O", 0.107, 0.524, 0.7715], ["O", 0.6476, 0.6993, 0.8307], ["O", 0.555, 0.1751, 0.7057], ["O", 0.3353, 0.6583, 0.6533], ["Ta", 0.9622, 0.1329, 0.8098], ["Ta", 0.4713, 0.5922, 0.8095], ["O", 0.8567, 0.9665, 0.912], ["O", 0.9117, 0.9625, 0.7079], ["O", 0.1555, 0.8408, 0.961], ["Ho", 0.2931, 0.1947, 0.7934], ["Ta", 0.9739, 0.5617, 0.7475], ["O", 0.3316, 0.6755, 0.9621], ["O", 0.0997, 0.2172, 0.7771], ["O", 0.3698, 0.947, 0.8865], ["O", 0.8404, 0.6891, 0.6574], ["O", 0.3566, 0.6382, 0.8351], ["Ho", 0.7836, 0.9997, 0.747], ["O", 0.6697, 0.8419, 0.6538], ["O", 0.8458, 0.1638, 0.7119], ["O", 0.2104, 0.7623, 0.8451], ["O", 0.8286, 0.1461, 0.9622], ["Ho", 0.6476, 0.5119, 0.9365], ["O", 0.0296, 0.323, 0.8281], ["Ho", 0.9626, 0.8342, 0.9332], ["O", 0.6736, 0.3397, 0.6538], ["Ta", 0.4474, 0.76, 0.7354], ["O", 0.1023, 0.0718, 0.8255], ["O", 0.1584, 0.3062, 0.6551], ["O", 0.0452, 0.7192, 0.7213], ["Ho", 0.6433, 0.9451, 0.9313], ["O", 0.3319, 0.1706, 0.9615], ["Ho", 0.1819, 0.3989, 0.7456], ["O", 0.5027, 0.0015, 0.9607], ["Ho", 0.1789, 0.6346, 0.6838], ["O", 0.0059, 0.0059, 0.9645], ["O", 0.6359, 0.5788, 0.7778], ["O", 0.4955, 0.0001, 0.653], ["O", 0.6217, 0.7884, 0.722], ["O", 0.486, 0.4897, 0.6537], ["Ho", 0.8695, 0.2523, 0.8679], ["O", 0.8712, 0.9343, 0.785], ["O", 0.7095, 0.1382, 0.9024], ["O", 0.3684, 0.3512, 0.7518], ["O", 0.9869, 0.4881, 0.9631], ["Ho", 0.7578, 0.8472, 0.871], ["O", 0.1351, 0.2481, 0.7088], ["Ho", 0.0541, 0.1599, 0.929], ["O", 0.5437, 0.9336, 0.7601], ["O", 0.1801, 0.8325, 0.6565], ["O", 0.4867, 0.4969, 0.9637], ["O", 0.5343, 0.7996, 0.888], ["Ho", 0.1609, 0.5339, 0.9352], ["Ho", 0.1872, 0.9576, 0.8548], ["Ho", 0.3247, 0.0076, 0.9337], ["O", 0.6749, 0.8219, 0.9638], ["O", 0.2453, 0.0464, 0.7032], ["O", 0.8538, 0.0552, 0.8482], ["O", 0.0145, 0.3344, 0.9066], ["Ta", 0.9721, 0.138, 0.6841], ["Ho", 0.3442, 0.3113, 0.6852], ["O", 0.3199, 0.5828, 0.715], ["O", 0.8258, 0.6575, 0.9639], ["O", 0.9598, 0.6367, 0.7873], ["O", 0.0051, 0.0131, 0.6541], ["Ho", 0.7954, 0.3228, 0.6886], ["O", 0.1579, 0.3472, 0.9612], ["Ho", 0.0965, 0.5571, 0.8192], ["Ho", 0.8055, 0.3042, 0.9357], ["O", 0.9307, 0.7667, 0.8512], ["Ho", 0.5595, 0.0826, 0.7946], ["O", 0.3539, 0.0564, 0.8184], ["O", 0.5608, 0.4675, 0.7099], ["O", 0.9916, 0.4938, 0.6557], ["O", 0.3905, 0.4006, 0.8172], ["Ho", 0.6453, 0.6696, 0.6799], ["Ho", 0.8417, 0.7396, 0.8033], ["O", 0.4078, 0.6382, 0.7724], ["O", 0.0461, 0.6739, 0.9053], ["Ta", 0.412, 0.8326, 0.8601], ["O", 0.9084, 0.4773, 0.8504], ["O", 0.3672, 0.8526, 0.7091], ["O", 0.0186, 0.4566, 0.7173], ["O", 0.773, 0.445, 0.739], ["O", 0.5487, 0.9569, 0.8345], ["O", 0.3551, 0.1596, 0.6539], ["O", 0.7783, 0.6817, 0.9006], ["Ta", 0.4018, 0.0301, 0.6863], ["Ta", 0.572, 0.4202, 0.7507], ["O", 0.5294, 0.254, 0.7744], ["O", 0.7567, 0.4312, 0.9017], ["O", 0.6627, 0.345, 0.9632], ["O", 0.851, 0.1786, 0.655], ["O", 0.1491, 0.0182, 0.9057], ["Ho", 0.0341, 0.8676, 0.6872], ["O", 0.7972, 0.1369, 0.7889]]}, "definitions": "The barrier for holes is the channel's valence edge less the insulator's, and that for electrons is the insulator's conduction edge less the channel's. By our own rule, the glass's valence edge passes over one filled level for every 20 anions, which in oxides usually puts it 0.2 to 0.7 eV under the highest, and with nitrogen can put it further. Its conduction edge passes over up to as many empty levels that are spread over fewer than ten atoms.", "run_times": ["r²SCAN and HSE06 on the channel's crystal in our DFT code (8 atoms): 8 s on 16 vCPUs (Intel Xeon).", "melt, quench and vibrations of the glass with PET-MAD, 6 runs (95 atoms): 1,827 to 1,907 s each on 4 vCPUs (AMD EPYC).", "r²SCAN relaxation of the glass in our DFT code, 6 runs (95 atoms): 103 to 598 s each on 16 vCPUs (AMD EPYC).", "levels of the glass in our DFT code, once with HSE06 and twice with dielectric-dependent PBE0, 6 runs (95 atoms): 207 to 459 s each on 16 vCPUs (AMD EPYC, Intel Xeon).", "melt and quench of the insulator on the channel with PET-MAD, 10 runs (264 atoms): 748 to 2,140 s each on 16 vCPUs (AMD EPYC, Intel Xeon).", "r²SCAN relaxation of the stack in our DFT code, 10 runs (360 atoms): 237 to 390 s each on 16 vCPUs (AMD EPYC, Intel Xeon)."]}